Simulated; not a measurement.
{"formula": "Ba2YCu3O6", "space_group": "P4/mmm", "property": "shifts of the vibrations at Γ with pressure", "method": {"name": "harmonic modes at Γ, from force constants by displacements in r²SCAN, in cells with 1% less and more volume, with the shape and atoms relaxed, in the same magnetic order", "program": "The DFT code, with our own scripts for the modes and their slopes", "known_error": "We haven't tested a magnet's slopes against measurement, but in 14 insulators without moments, half of 62 measured slopes, all under 10 cm⁻¹ per GPa, were met within 0.4."}, "notes": ["A Grüneisen parameter is −d ln ν/d ln V, and a slope is that times the frequency over the bulk modulus, both at zero pressure and 0 K.", "In our tests, two codes' Grüneisen parameters differed by up to 0.15 for lines above 170 cm⁻¹, and mostly by up to 0.4 for those from 90 to 150, and none under 90 was compared. For a line near 90 cm⁻¹ that pressure softens fast, they were −5.9 and −4.4.", "Polar modes are taken at their transverse frequencies.", "The remaining notes are on the crystal's structure and ground state.", "r²SCAN can choose the wrong magnetic order, or give one to a crystal that really has none."], "caution": "Some of these results are doubtful; see the notes after them.", "structure": {"cell": {"a": 3.846, "c": 11.898}, "sites": [["Ba", "2g", 0, 0, 0.3061], ["Y", "1a", 0, 0, 0], ["Cu", "1d", 0.5, 0.5, 0.5], ["Cu", "2h", 0.5, 0.5, 0.1352], ["O", "2h", 0.5, 0.5, 0.3489], ["O", "4i", 0, 0.5, 0.1205]], "relaxed_in": "r²SCAN", "starting_structure": "a calculated one from the Materials Project"}, "values": {"highest_mode_slope_cm-1_per_GPa": 7.1, "highest_mode_gruneisen_parameter": 1.07, "least_gruneisen_parameter_of_modes_from_50_cm-1": 0.67, "modes": [{"frequency_cm-1": 52, "symmetry": "Eg", "allowed_in": "Raman", "gruneisen_parameter": 1.0, "slope_cm-1_per_GPa": 0.6, "kinetic_energy_and_motion": "Ba 84%"}, {"frequency_cm-1": 75, "symmetry": "Eu", "allowed_in": "infrared", "gruneisen_parameter": 2.3, "slope_cm-1_per_GPa": 1.8, "kinetic_energy_and_motion": "Y 30%, Ba 29%, Cu 28%"}, {"frequency_cm-1": 92, "symmetry": "A2u", "allowed_in": "infrared", "gruneisen_parameter": 3.7, "slope_cm-1_per_GPa": 3.5, "kinetic_energy_and_motion": "Cu 69%, O 17%"}, {"frequency_cm-1": 113, "symmetry": "Eu", "allowed_in": "infrared", "gruneisen_parameter": 2.6, "slope_cm-1_per_GPa": 3.0, "kinetic_energy_and_motion": "Cu 67%, Ba 26%"}, {"frequency_cm-1": 124, "symmetry": "A1g", "allowed_in": "Raman", "gruneisen_parameter": 1.1, "slope_cm-1_per_GPa": 1.4, "kinetic_energy_and_motion": "Ba 66%, Cu 32%"}, {"frequency_cm-1": 131, "symmetry": "A1g", "allowed_in": "Raman", "gruneisen_parameter": 1.1, "slope_cm-1_per_GPa": 1.5, "kinetic_energy_and_motion": "Cu 66%, Ba 33%"}, {"frequency_cm-1": 136, "symmetry": "Eg", "allowed_in": "Raman", "gruneisen_parameter": 1.4, "slope_cm-1_per_GPa": 2.0, "kinetic_energy_and_motion": "Cu 67%, O 23%"}, {"frequency_cm-1": 137, "symmetry": "A2u", "allowed_in": "infrared", "gruneisen_parameter": 1.4, "slope_cm-1_per_GPa": 2.1, "kinetic_energy_and_motion": "Ba 46%, Cu 36%, O 18%"}, {"frequency_cm-1": 178, "symmetry": "Eu", "allowed_in": "infrared", "gruneisen_parameter": 0.93, "slope_cm-1_per_GPa": 1.7, "kinetic_energy_and_motion": "Y 56%, Cu 33%"}, {"frequency_cm-1": 179, "symmetry": "Eg", "allowed_in": "Raman", "gruneisen_parameter": 2.95, "slope_cm-1_per_GPa": 5.5, "kinetic_energy_and_motion": "O 92%"}, {"frequency_cm-1": 192, "symmetry": "B2u", "allowed_in": "neither Raman nor infrared", "gruneisen_parameter": 2.26, "slope_cm-1_per_GPa": 4.5, "kinetic_energy_and_motion": "O 100%"}, {"frequency_cm-1": 206, "symmetry": "A2u", "allowed_in": "infrared", "gruneisen_parameter": 0.69, "slope_cm-1_per_GPa": 1.5, "kinetic_energy_and_motion": "Y 51%, Cu 28%, O 16%"}, {"frequency_cm-1": 244, "symmetry": "Eu", "allowed_in": "infrared", "gruneisen_parameter": 1.35, "slope_cm-1_per_GPa": 3.4, "kinetic_energy_and_motion": "O 85%"}, {"frequency_cm-1": 335, "symmetry": "B1g", "allowed_in": "Raman", "gruneisen_parameter": 1.08, "slope_cm-1_per_GPa": 3.8, "kinetic_energy_and_motion": "O 100%"}, {"frequency_cm-1": 341, "symmetry": "Eu", "allowed_in": "infrared", "gruneisen_parameter": 0.97, "slope_cm-1_per_GPa": 3.4, "kinetic_energy_and_motion": "O 83%, Cu 16%"}, {"frequency_cm-1": 351, "symmetry": "A2u", "allowed_in": "infrared", "gruneisen_parameter": 0.67, "slope_cm-1_per_GPa": 2.5, "kinetic_energy_and_motion": "O 64%, Y 28%"}, {"frequency_cm-1": 368, "symmetry": "Eg", "allowed_in": "Raman", "gruneisen_parameter": 0.96, "slope_cm-1_per_GPa": 3.7, "kinetic_energy_and_motion": "O 87%"}, {"frequency_cm-1": 436, "symmetry": "A1g", "allowed_in": "Raman", "gruneisen_parameter": 0.77, "slope_cm-1_per_GPa": 3.5, "kinetic_energy_and_motion": "O 97%"}, {"frequency_cm-1": 585, "symmetry": "Eg", "allowed_in": "Raman", "gruneisen_parameter": 1.21, "slope_cm-1_per_GPa": 7.4, "kinetic_energy_and_motion": "O 87%; stretches Cu–O"}, {"frequency_cm-1": 592, "symmetry": "Eu", "allowed_in": "infrared", "gruneisen_parameter": 1.17, "slope_cm-1_per_GPa": 7.2, "kinetic_energy_and_motion": "O 87%; stretches Cu–O"}, {"frequency_cm-1": 596, "symmetry": "A1g", "allowed_in": "Raman", "gruneisen_parameter": 1.0, "slope_cm-1_per_GPa": 6.2, "kinetic_energy_and_motion": "O 100%; stretches Cu–O"}, {"frequency_cm-1": 634, "symmetry": "A2u", "allowed_in": "infrared", "gruneisen_parameter": 1.07, "slope_cm-1_per_GPa": 7.1, "kinetic_energy_and_motion": "O 70%, Cu 30%; stretches Cu–O"}], "bulk_modulus_GPa": 96, "percent_change_of_axes_for_1_percent_of_volume": {"a": 0.18, "c": 0.64}}, "measured": ["Measured: bulk modulus 125 GPa (tetragonal, high-pressure X-ray diffraction)."], "ground_state": {"method": "r²SCAN", "program": "dft", "energy_above_hull_meV_per_atom": 0, "magnetic_order": "antiferromagnetic"}, "notes_on_the_results": {"notes": ["Those differ slightly, which adds to the error of any difference between the runs, and can by itself fail a check.", "A separate calculation of its harmonic spectrum, by frozen waves, found no imaginary mode at its own wavevectors.", "The remaining notes are on the crystal's structure and ground state.", "Without a U, the gap in r²SCAN of a compound with moments on an open d shell can be several times too narrow."]}, "run_times": {"this_property": ["r²SCAN relaxation in a fixed cell, 5 runs (24 atoms, 100 k-points, spin-polarised): from 19 s (1 step) to 41 s (6 steps) on 16 vCPUs (AMD EPYC), summing to 2.5 min.", "r²SCAN finite-difference Γ-point phonons with their ground state (24 atoms, 100 k-points, spin-polarised): 8.3 min on 16 vCPUs (AMD EPYC).", "r²SCAN finite-difference Γ-point phonons with their ground state, 3 runs (24 atoms, 432 k-points, spin-polarised): 47 to 67 min each on 16 vCPUs (AMD EPYC), summing to 3.0 h.", "Together these used 51 vCPU-hours."]}}